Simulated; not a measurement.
{"formula": "Y5ScAu6", "space_group": "Immm", "property": "electric field gradients and quadrupole couplings", "method": {"name": "r²SCAN", "program": "dft", "known_error": "In our tests on 74 crystals, 83 quadrupole couplings of various elements lay typically 10% from the measured ones, and within 25% four times in five, though small ones can be far off."}, "notes": ["Spin–orbit coupling is left out, which can move the gradients at and beside Au. In our tests it moved some heavy elements' by next to nothing, and Bi's in Bi₂Se₃ by over half."], "caution": "Some of these results are doubtful; see the notes after them.", "structure": {"cell": {"a": 5.016, "b": 7.115, "c": 15.065}, "sites": [["Y", "2a", 0, 0, 0], ["Y", "4i", 0, 0, 0.3304], ["Y", "4j", 0.5, 0, 0.1648], ["Sc", "2d", 0.5, 0, 0.5], ["Au", "4h", 0, 0.2297, 0.5], ["Au", "8l", 0, 0.2616, 0.1598]], "relaxed_in": "r²SCAN", "starting_structure": "a calculated one from the Alexandria database"}, "values": {"sites": null}, "ground_state": {"method": "r²SCAN", "program": "dft", "energy_above_hull_meV_per_atom": 43, "magnetic_order": "none"}, "notes_on_the_results": {"notes": ["The gradients are for atoms at rest. Vzz is the tensor's principal value of largest size, in 10²¹ V/m², and η its asymmetry. C_Q is the size of eQVzz/h, for ¹⁹⁷Au, which has spin 3/2 and Q = +547 mb (Stone, IAEA, INDC(NDS)-0833, 2021). A site's number counts its element's sites in the structure's order. None is given as a value, since a gradient at Au didn't settle.", "At Au1, Vzz = +3.10 along c and η = 0.43, so ¹⁹⁷Au has C_Q = 41.0 MHz and its NQR line at 21.1 MHz. A coarser mesh of k-points changes it by 8%.", "The gradient at Au2 didn't settle, since its Vzz of about −2.58 changes by 0.74 on a coarser mesh of k-points.", "By Löwdin's projections, Au1's d orbitals hold 9.60 electrons, and dxy + dx²−y² − (dxz + dyz)/2 − dz² is +0.01, with z along the axis of Vzz. These counts move charge from anions to cations, so they compare only between sites with like neighbours, and to about 0.03 electron. A positive imbalance makes Vzz more positive, but uneven p orbitals, which aren't counted, often outweigh it.", "Vzz at other sites: Y1 −2.43 (with η = 0.92, so of unsure sign), Y2 −1.08 (with η = 0.81, so of unsure sign), Y3 −0.63, Sc +0.38. Vzz at Y2, Y3 and Sc is unsure, since it changes much with the k-points.", "At another element's site that isn't called unsure, a coarser mesh of k-points may change the gradient by up to a quarter, or by 0.04 × 10²¹ V/m² where it is small."]}, "run_times": {"this_property": ["r²SCAN single point with electric field gradients (12 atoms, 648 k-points, 800 eV cutoff): 44 s on 16 vCPUs (Intel Xeon).", "r²SCAN single point with electric field gradients (12 atoms, 320 k-points, 800 eV cutoff): 69 s on 4 vCPUs (AMD EPYC).", "r²SCAN single point (12 atoms, 320 k-points): 44 s on 4 vCPUs (AMD EPYC).", "Together these used 19 vCPU-minutes."]}}